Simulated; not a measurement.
{"formula": "BaBrCl", "space_group": "Pnma", "property": "surface energy and band edges", "of": {"face": "(1 0 0)", "termination": "Cl, with Br at 1.26 Å beneath it as cut"}, "method": {"name": "r²SCAN+rVV10 on a slab, with HSE06 for the band edges that are marked so", "program": "dft", "known_error": "In our tests on ten faces, ionisation energies were on average 0.4 eV off in HSE06 and 0.8 in r²SCAN, and up to 1.1 and 1.7 too low (MgO), and seven faces' affinities 0.3 and 0.4 eV off on average, and up to 0.9 and 1.2; the surface energy is untested."}, "notes": ["The band edges are the crystal's own, and leave out the face's states in the gap.", "The cut isn't flat, but goes round some atoms.", "The slab is bare and stoichiometric. A learned potential (PET-OMat) chose its cut and starting positions, from which r²SCAN+rVV10 relaxed it, with its middle held. A reconstruction may have been missed.", "The remaining notes are on the crystal's structure and ground state.", "The gap of a halide in r²SCAN+rVV10 is typically 25 to 35% too narrow, by our tests."], "caution": "The crystal's structure or ground state is in some doubt; see the notes after the results.", "structure": {"cell": {"a": 7.928, "b": 4.918, "c": 9.944}, "sites": [["Ba", "4c", 0.23, 0.25, 0.1059], ["Br", "4c", 0.1432, 0.25, 0.4202], ["Cl", "4c", 0.5156, 0.25, 0.661]], "relaxed_in": "r²SCAN+rVV10", "starting_structure": "a calculated one from the Materials Project", "slab": {"atoms": 36, "thickness_A": 23.8, "surface_cell": {"a": 4.92, "b": 9.94, "gamma": 90.0}}}, "values": {"surface_energy_J_per_m2": 0.39, "ionisation_energy_eV": 8.01, "electron_affinity_eV": 2.8, "ionisation_energy_hse06_eV": 8.5, "electron_affinity_hse06_eV": 2.53, "gap_at_face_eV": 4.63, "filled_surface_states_above_valence_top_eV": 0.58, "tensile_surface_stress_averaged_over_directions_N_per_m": 0.4, "outer_atoms_move_out_from_slab_middle_A": {"Cl": -0.28}}, "ground_state": {"method": "r²SCAN+rVV10", "program": "dft", "energy_above_hull_meV_per_atom": 82, "magnetic_order": "none"}, "notes_on_the_results": {"notes": ["The cut breaks 4.1 Ba–Br (3.29 Å) and 4.1 Ba–Cl (3.15 Å) bonds per nm², besides 8.2 Ba–Cl (3.94 Å) contacts, for the two new faces together.", "The remaining notes are on the crystal's structure and ground state.", "The crystal lies 82 meV per atom above another structure of this formula, one from the Materials Project in space group Pnma too but with its atoms arranged differently."]}, "run_times": {"this_property": ["The learned potential PET-OMat, first guess at the structure, which DFT may not use (12 atoms): 9 s on 4 vCPUs (Intel Xeon).", "The learned potential PET-OMat, screening and relaxations of candidate slabs, 3 runs (at most 128 atoms): from 46 s (1 face) to 4.2 min (13 faces) on 16 vCPUs (AMD EPYC), summing to 6.1 min.", "r²SCAN+rVV10 relaxation in a fixed cell (24 atoms, 12 k-points, cell with vacuum, 6 steps): 48 s on 4 vCPUs (AMD EPYC).", "r²SCAN+rVV10 relaxation in a fixed cell, 7 runs (cell with vacuum): from 14 s (24 atoms, 8 k-points, 6 steps) to 35 s (36 atoms, 12 k-points, 5 steps) on 16 vCPUs (AMD EPYC), summing to 2.6 min.", "r²SCAN+rVV10 single point, 8 runs: from 5 s (12 atoms, 45 k-points) to 34 s (24 atoms, 15 k-points, cell with vacuum) on 4 vCPUs, summing to 2.3 min.", "r²SCAN+rVV10 single point, 7 runs (cell with vacuum): from 6 s (24 atoms, 15 k-points) to 22 s (24 atoms, 10 k-points) on 16 vCPUs, summing to 98 s.", "r²SCAN+rVV10 single point with band energies, 4 runs (36 atoms, cell with vacuum): from 29 s to 53 s (both of those: 10 k-points, bands at 18 k-points) on 16 vCPUs, summing to 2.9 min.", "r²SCAN+rVV10 single point with band energies, 2 runs (12 atoms, bands at 1 k-point): 7 s (16 k-points) and 8 s (45 k-points) on 4 vCPUs (Intel Xeon).", "HSE06 single point with band energies (12 atoms, 16 k-points, bands at 1 k-point): 10 s on 16 vCPUs (AMD EPYC).", "HSE06 single point, 4 runs (24 atoms, cell with vacuum): from 24 s to 49 s (both of those: 3 k-points) on 16 vCPUs, summing to 2.4 min.", "Together these used 4.4 vCPU-hours.", "These runs were for 4 cuts of its faces together."]}}